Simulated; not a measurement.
{"material": "amorphous Zr₇₉Nb₂₁", "family": "amorphous metals", "design": {"base": "Zr", "second": "Nb", "second_percent": 21, "third": null, "third_percent": 0, "fourth": null, "fourth_percent": 0}, "nominal_atomic_percent": {"Nb": 21.0, "Zr": 79.0}, "method": "One cell of this glass, which learned potentials quenched from the melt and DFT then relaxed. One cell's values scatter about the glass's. So fast a quench leaves more disorder than a real glass has, and the composition may really crystallise or unmix. VASP then calculated the cells in r²SCAN at one k-point, without spin. A cell counts as relaxed if no force is over 0.15 eV/Å. For the moduli, our DFT code relaxed the atoms of this cell further, to a tolerance of 0.01 eV/Å, in r²SCAN at one k-point, at VASP's volume and with spin treated as in VASP. Atoms moved by up to 0.26 Å, so the moduli are of a slightly different structure from the other values'. Our DFT code then relaxed the atoms again under each of six strains, at ±1%. A cell gives no moduli if an atom then moves by over 0.15 Å. One k-point is coarse for a metal, so a finer mesh could move the moduli either way. The moduli are Voigt's averages, an upper bound. Neighbours are counted within the mean of their solid-angle shells, and their means are over the atoms. The mean bond length averages each kind of bond's median. The formation energy is from the elements' crystals and molecules, whose runs had their own cutoff and k-meshes, with no correction.", "check_against_measurements": {"summary": "Against measurements on amorphous metals, this method's mean error, and its root-mean-square error in a change, were: density 3% high and 9% (31 cases); Young's modulus 9% low and 17% (58 cases, and 2 with no value). Over amorphous materials of all sorts, they were 1% high and 2% for 50 bond lengths, and 1% high and 13% for 53 coordination numbers. No formation energy or thermal conductivity was compared. Magnetisations were compared almost only for alloys rich in Fe, Co and Ni. The spins start parallel, so a dilute alloy can keep a moment here and really be no ferromagnet, as Co₄₅Y₅₅ did, with 0.12 T. Moduli for which DFT relaxed the atoms under strain, as here, weren't compared with measurements. In those that were, a learned potential proposed how the atoms shift, which relaxes them less fully, and so gives stiffer values. So this record's method is probably further below measured moduli, on average, than that comparison shows.", "properties": {"density": {"bar": "missed, with an error in a change of 9%, against a bar of 5.5% and 80% for predicting no change", "least_change_taken_as_resolved": "10%"}, "Young's modulus": {"bar": "unchecked", "least_change_taken_as_resolved": "22%"}}}, "atoms_in_the_cell": {"Nb": 20, "Zr": 77}, "density_g_per_cm3": 6.844, "youngs_modulus_gpa": 46.322, "mean_coordination": 12.515, "mean_bond_length_angstrom": 3.175, "formation_energy_ev_per_atom": 0.148, "bulk_modulus_gpa": 98.064, "shear_modulus_gpa": 16.296, "failures": [], "structure_from_the_learned_potential": {"cubic_cell_side_angstrom": 12.935, "positions_angstrom": {"Nb": [[5.338, 1.768, 5.958], [5.273, 3.088, 8.304], [9.18, 11.003, 9.267], [0.603, 8.367, 8.815], [7.289, 0.715, 12.527], [10.101, 5.017, 7.082], [9.535, 4.984, 11.691], [1.728, 5.967, 1.899], [1.223, 10.928, 9.044], [3.485, 5.022, 7.48], [4.574, 11.11, 9.548], [6.865, 3.34, 0.505], [3.198, 9.398, 4.631], [9.728, 8.412, 8.142], [8.774, 0.653, 10.24], [2.064, 4.602, 12.403], [10.502, 7.159, 12.68], [9.069, 4.629, 1.44], [6.988, 11.432, 1.378], [8.138, 2.702, 7.84]], "Zr": [[3.515, 0.038, 7.836], [9.786, 11.764, 12.565], [2.352, 2.47, 6.52], [11.538, 10.546, 7.672], [2.56, 3.094, 9.727], [8.649, 1.11, 2.131], [5.35, 0.855, 1.758], [3.554, 8.799, 8.143], [2.278, 6.315, 9.877], [0.198, 1.793, 8.841], [8.525, 1.588, 5.325], [0.389, 12.795, 6.739], [11.313, 6.543, 9.689], [6.891, 9.287, 3.695], [11.438, 9.505, 10.782], [0.547, 7.981, 3.588], [11.543, 2.624, 6.159], [2.193, 9.331, 1.283], [6.658, 12.518, 4.253], [3.62, 6.923, 12.696], [8.633, 7.315, 5.717], [8.296, 5.758, 8.94], [1.23, 9.991, 6.251], [7.046, 11.073, 11.169], [6.529, 3.052, 3.468], [1.34, 4.4, 4.406], [2.074, 6.959, 6.086], [3.945, 7.362, 3.07], [6.822, 9.101, 8.244], [2.069, 12.924, 1.443], [6.786, 6.188, 3.029], [10.098, 0.411, 7.662], [0.606, 1.32, 4.084], [7.497, 3.233, 10.63], [4.791, 4.45, 11.22], [0.946, 3.004, 1.557], [9.361, 11.085, 2.84], [11.64, 12.603, 10.223], [11.091, 2.705, 2.976], [4.362, 11.042, 2.666], [3.095, 12.525, 4.911], [10.938, 12.728, 4.716], [9.062, 4.466, 4.367], [5.434, 6.324, 8.925], [0.27, 4.768, 7.717], [5.262, 10.693, 6.218], [6.906, 12.78, 7.883], [0.327, 11.309, 12.463], [8.536, 8.214, 10.715], [5.354, 8.541, 10.866], [10.523, 3.209, 9.456], [11.676, 5.517, 4.536], [10.157, 2.231, 12.638], [5.314, 0.928, 10.385], [11.706, 9.364, 1.326], [5.345, 7.487, 5.877], [4.33, 4.711, 4.736], [7.006, 6.206, 12.639], [0.362, 1.603, 12.019], [8.463, 8.995, 0.666], [12.543, 4.458, 11.298], [3.35, 2.205, 3.486], [2.278, 0.0, 10.637], [4.339, 4.512, 1.572], [11.09, 9.586, 4.648], [5.502, 8.896, 0.872], [11.811, 0.058, 1.654], [6.814, 4.71, 6.311], [3.563, 2.068, 12.69], [2.413, 9.431, 11.085], [0.486, 7.387, 12.264], [11.919, 7.485, 6.607], [0.644, 11.051, 3.388], [9.703, 7.361, 2.852], [11.9, 5.382, 1.406], [4.358, 11.619, 12.554], [8.566, 10.696, 6.152]]}}, "structure_relaxed_by_dft": {"cubic_cell_side_angstrom": 12.917, "positions_angstrom": {"Nb": [[5.235, 1.84, 5.915], [5.211, 3.12, 8.236], [9.139, 11.101, 9.205], [0.615, 8.426, 8.823], [7.249, 0.623, 12.541], [10.078, 4.832, 7.096], [9.505, 5.004, 11.699], [1.788, 5.737, 1.954], [1.273, 10.974, 8.957], [3.613, 5.182, 7.32], [4.519, 11.078, 9.584], [6.894, 3.228, 0.387], [3.286, 9.338, 4.611], [9.693, 8.35, 8.149], [8.793, 0.657, 10.271], [2.119, 4.588, 12.343], [10.531, 7.158, 12.66], [9.087, 4.679, 1.414], [7.0, 11.397, 1.302], [7.98, 2.764, 7.832]], "Zr": [[3.342, 0.207, 7.946], [9.817, 11.733, 12.572], [2.264, 2.576, 6.488], [11.487, 10.55, 7.774], [2.629, 3.082, 9.662], [8.707, 1.039, 2.134], [5.331, 0.808, 1.809], [3.589, 8.65, 8.143], [2.264, 6.324, 9.844], [0.224, 1.772, 8.734], [8.475, 1.724, 5.314], [0.228, 12.691, 6.64], [11.311, 6.529, 9.708], [6.757, 9.241, 3.839], [11.39, 9.49, 10.791], [0.646, 7.987, 3.493], [11.565, 2.656, 6.07], [2.183, 9.396, 1.275], [6.711, 12.431, 4.321], [3.566, 6.962, 12.633], [8.708, 7.274, 5.709], [8.301, 5.742, 8.879], [1.366, 10.005, 6.284], [7.105, 11.039, 11.127], [6.549, 3.061, 3.339], [1.079, 4.319, 4.416], [2.021, 6.938, 5.939], [3.905, 7.3, 3.041], [6.862, 9.042, 8.226], [2.086, 12.913, 1.407], [6.834, 6.168, 3.063], [10.019, 0.508, 7.631], [0.573, 1.166, 4.074], [7.565, 3.159, 10.629], [4.849, 4.415, 11.279], [0.912, 2.906, 1.541], [9.276, 10.874, 2.914], [11.609, 12.623, 10.177], [11.041, 2.722, 3.008], [4.361, 11.062, 2.66], [3.179, 12.531, 4.969], [10.736, 12.725, 4.629], [9.048, 4.491, 4.295], [5.435, 6.218, 8.989], [0.279, 4.804, 7.818], [5.159, 10.685, 6.326], [6.849, 12.777, 7.774], [0.183, 11.308, 12.505], [8.558, 8.183, 10.685], [5.36, 8.568, 10.897], [10.562, 3.276, 9.541], [11.543, 5.775, 4.408], [10.249, 2.216, 12.615], [5.364, 0.835, 10.299], [11.705, 9.34, 1.413], [5.315, 7.432, 5.93], [4.234, 4.575, 4.662], [6.984, 6.188, 12.653], [0.396, 1.67, 11.935], [8.418, 8.973, 0.61], [12.626, 4.539, 11.288], [3.248, 2.233, 3.431], [2.212, 12.874, 10.749], [4.455, 4.514, 1.485], [11.216, 9.558, 4.779], [5.507, 8.821, 0.972], [11.822, 0.087, 1.686], [6.782, 4.757, 6.17], [3.704, 2.026, 12.625], [2.355, 9.491, 11.08], [0.516, 7.447, 12.357], [11.893, 7.364, 6.709], [0.712, 11.059, 3.409], [9.614, 7.512, 2.847], [11.985, 5.444, 1.398], [4.401, 11.587, 12.526], [8.529, 10.663, 6.159]]}}, "run_times": ["tight r²SCAN relaxation in our DFT code, 4 runs (97 to 103 atoms): 52 to 70 s each on 16 vCPUs (AMD EPYC).", "r²SCAN relaxations in our DFT code at a strain of each sign, 19 runs (97 to 103 atoms): 70 to 295 s each on 16 vCPUs (AMD EPYC, Intel Xeon)."]}